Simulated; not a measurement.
{"formula": "Li15Ge4", "space_group": "I-43d", "property": "optical response and colour of a metal", "method": {"name": "r²SCAN", "program": "dft", "known_error": "In our tests on 21 metals, its reflectance near 633 nm missed the measured one by 4 percentage points in the median, but by 19 to 28 in copper, TiN and AuAl₂, and in an earlier test by 38 in VN."}, "notes": ["The spectrum is that of independent particles, without local fields or spin–orbit coupling. The free electrons' damping isn't calculated, but taken as 0.1 eV. The transitions between bands are smeared by 0.1 eV, and their lifetimes, which would smooth peaks and dips, are left out.", "A reflectance is a flat surface's at normal incidence, and the colour is that of its mirror reflection in daylight. They and ε are means over polarisations. The film is free-standing and has that mean ε, and the sunlight is AM1.5G. The sphere is far smaller than the wavelength, and a value for a range is a mean over photon energy. The dip is the lowest clear local minimum from 390 to 750 nm, and its place is only rough.", "The lowest plasmon is taken as the first energy at which ε₁ rises through zero with an ε₂ under 2, or under 5 if that zero is sharp. The strongest peak of energy loss can lie far higher. Over 8 eV ε₁ often grazes zero, so the plasmon can be many eV wide, and another zero could have counted. Its energy hasn't been tested against measurement."], "values": {"unscreened_plasma_energy_of_free_electrons_eV": 1.69, "lowest_plasmon_eV": 12.21, "interband_onset_eV": null, "reflectance_percent": {"450 nm": 40, "550 nm": 45, "633 nm": 39, "650 nm": 40}, "permittivity_at_633_nm": {"ε1": 6.0, "ε2": 12}, "dip_in_reflectance": {"wavelength_nm": 420, "reflectance_percent": 38}, "interband_ε2": {"0.5 eV": 18, "0.75 eV": 13, "1 eV": 11, "1.25 eV": 12, "1.5 eV": 17, "2 eV": 12, "3 eV": 11, "5 eV": 6.0}, "colour_CIELAB": {"L*": 71, "a*": -6, "b*": 3, "C*": 7}, "sunlight_absorbed_by_an_opaque_piece_percent": 58, "daylight_through_a_10_nm_film_percent": 32, "absorption_of_a_small_sphere_in_water_um2_per_um3": {"400 to 700 nm": 17, "700 to 1350 nm": 5.8}, "mean_interband_ε2_from_800_to_2500_nm": 13}, "structure": {"cell": {"a": 10.676}, "sites": [["Li", "12a", 0.375, 0, 0.25], ["Li", "48e", 0.0372, 0.376, 0.1526], ["Ge", "16c", 0.2082, 0.2082, 0.2082]], "relaxed_in": "r²SCAN", "starting_structure": "a calculated one from the Materials Project"}, "ground_state": {"method": "r²SCAN", "program": "dft", "energy_above_hull_meV_per_atom": 0, "magnetic_order": "none"}, "notes_on_the_results": {"notes": ["The mean ε₁ first rises through zero at 0.50 eV, but with an ε₂ of 20 that is too damped to count as a plasmon. The lowest zero that is sharp, or has little loss, is the plasmon at 12.21 eV.", "Up to 8 eV, the mean ε₂ of the transitions between bands has local peaks of 17 at 1.5 eV and 11 at 4.0 eV. It is already over 1 at 0.3 eV, the lowest energy that is looked at, so no onset is given. A clear window, in which it stays under 1 just above the plasmon, is looked for only where the plasmon lies under 5 eV.", "The absorption of a small sphere of it in water has no strong, clear peak between 0.5 and 5 eV, but rises to 90 μm² per μm³ by 5 eV. The sphere's plasmon needs ε₁ near −3.5 and a small ε₂."]}, "run_times": {"this_property": ["r²SCAN single point with independent-particle optics (38 atoms, 5×5×5 k-mesh, 181 empty bands): 7.3 min on 16 vCPUs (AMD EPYC)."]}}